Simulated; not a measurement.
{"formula": "Sr2Cu4As3P", "space_group": "P-4m2", "property": "orbital make-up of the electronic states", "method": {"name": "r²SCAN, with Löwdin's projections of the states", "program": "our DFT code", "known_error": "In our tests on 61 crystals, our DFT code and VASP agreed within 0.05 eV on a centre and 1 point on a share nine times in ten, but another choice of orbitals often changes a share by 10 to 60% of itself, and typically moves a centre by 0.1 eV, or by 0.3 for an early metal's d and 0.7 for a metal's p."}, "notes": ["Our DFT code projects the states on free atoms' orbitals, made orthogonal by Löwdin's method, and our own script averages over energy, so counts and shares are approximate.", "A shell's centre is the mean energy of the middle 80% of its filled states, over all its element's atoms, and its marks are the means around their 10% and 90% points. Its count includes its share of the bonds, so a formally empty shell has one too.", "Energies are from the Fermi level, and states are counted down to −12 eV, or −17 for As 4s, As 4p and P 3p. A shell may have gaps between its marks, so its centre is a mean and needn't be a level. Weight in a distant band can pull a mark far out, and the centre too.", "Densities of states are of both spins, and are converged to about 5%, except beside narrow peaks and in dips. Those at the Fermi level are averaged over about 0.1 eV, so beside a steep edge they take in its tail.", "The rest of the states lies in shells that aren't named, such as most elements' outer s, or in no orbital, as between the atoms. Most metals' empty p shells aren't projected on, so their neighbours' counts and shares take in part of that weight.", "The empty d shell of Sr is projected on for the shares, and not for the counts.", "The d shell of Sr is wide enough to take in part of the neighbours' states, so its weight at the Fermi level can be too high."], "values": {"filled_shells": {"Cu 3d": {"electrons_per_atom": 9.7, "centre_eV": -3.18, "lower_mark_eV": -4.4, "upper_mark_eV": -1.9}, "As 4s": {"electrons_per_atom": 1.7, "centre_eV": -11.2, "lower_mark_eV": -12.4, "upper_mark_eV": -5.9}, "As 4p": {"electrons_per_atom": 4.3, "centre_eV": -3.31, "lower_mark_eV": -5.6, "upper_mark_eV": -0.7}, "P 3p": {"electrons_per_atom": 4.0, "centre_eV": -3.64, "lower_mark_eV": -6.5, "upper_mark_eV": -0.9}}, "states_at_the_fermi_level_per_eV_per_atom": 0.35, "mean_states_per_eV_per_atom_in_ranges_from_the_fermi_level": {"−1.5 to 0 eV": 0.47, "−0.3 to 0 eV": 0.41, "0 to 0.3 eV": 0.29, "0 to 1.5 eV": 0.17}, "shares_at_the_fermi_level_percent": {"As 4p": 45, "Cu 3d": 25, "P 3p": 13, "Sr 4d": 9, "As 4s": 2, "the rest": 6}, "states_at_the_fermi_level_per_eV_per_atom_of_its_element": {"Sr 4d": 0.15, "Cu 3d": 0.21, "As 4s": 0.021, "As 4p": 0.52, "P 3p": 0.44}}, "structure": {"cell": {"a": 4.279, "c": 9.929}, "sites": [["Sr", "2g", 0, 0.5, 0.2501], ["Cu", "1a", 0, 0, 0], ["Cu", "1b", 0.5, 0.5, 0], ["Cu", "2g", 0, 0.5, 0.6171], ["As", "1c", 0.5, 0.5, 0.5], ["As", "2g", 0, 0.5, 0.8669], ["P", "1d", 0, 0, 0.5]], "relaxed_in": "r²SCAN", "starting_structure": "a calculated one from the Alexandria database"}, "ground_state": {"method": "r²SCAN", "program": "our DFT code", "energy_above_hull_meV_per_atom": 18, "magnetic_order": "none"}, "notes_on_the_results": {"notes": ["Within 1.5 eV of the Fermi level the density of states, per eV and atom and averaged over about 0.1 eV, is highest (0.62) at −1.20 eV. Within 1.5 eV of the Fermi level it is lowest (0.10) at +0.90 eV."]}, "run_times": {"this_property": ["Our DFT code, r²SCAN single point with density of states, 2 runs (10 atoms, 256 k-points, 1,575-point k-mesh for the density of states): 35 to 36 s each on 16 vCPUs (AMD EPYC).", "Of these, the runs added for the analysis of the shells (methods run: r²SCAN) used 9.3 vCPU-minutes.", "Of these, the runs added for the analysis of the Fermi level (methods run: r²SCAN) used 9.6 vCPU-minutes.", "A calculation may also rest on runs that weren't added for it."]}}